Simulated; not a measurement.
{"formula": "CuSbAsO6", "space_group": "C2/c", "property": "magnetic ordering temperature, exchange couplings and magnons", "method": {"name": "r²SCAN+U (U = 3 eV on Cu) fit to collinear orders' energies, with a classical Monte Carlo", "program": "The DFT code and UppASD 6.0.2", "known_error": "Our tests had too few crystals with such spins to give its error."}, "notes": ["The couplings are from the energies of collinear orders, with the relaxed crystal held. 15 runs were made, in cells of up to 72 atoms. The k-meshes have 12 to 24 points.", "The magnons are from linear spin-wave theory without anisotropy.", "Without a U, this fit gave KCuF₃ five times its measured temperature, so with spins on Cu its temperatures may be far too high.", "The Curie–Weiss temperature is much rougher than an ordering temperature, and can have the wrong sign where couplings compete.", "A coupling's neighbours are the number of such pairs that an atom of its first site has, on average.", "With the same couplings, quantum spins S would have mean-field and Curie–Weiss temperatures (S + 1)/S times as large as these classical ones.", "With a U the couplings and magnons may still be too strong. Classical spins order too low, which can hide that in the temperature.", "The values leave out spin–orbit coupling.", "The remaining notes are on the crystal's structure and ground state.", "In our tests on ten oxides and oxychlorides of divalent Cu, the gap in r²SCAN with a U missed measured ones by 0.4 eV on average, and was from 1.0 too narrow to 0.4 too wide.", "r²SCAN+U can choose the wrong magnetic order, or give one to a crystal that really has none.", "With a U, an order of the d orbitals can distort a crystal far more than it really does."], "structure": {"cell": {"a": 4.933, "b": 8.784, "c": 8.988, "beta": 90.25}, "sites": [["Cu", "4a", 0, 0, 0], ["Sb", "4e", 0, 0.3076, 0.25], ["As", "4e", 0, 0.6381, 0.25], ["O", "8f", 0.1469, 0.485, 0.3634], ["O", "8f", 0.1651, 0.2172, 0.8623], ["O", "8f", 0.1899, 0.1475, 0.3697]], "relaxed_in": "r²SCAN+U (U = 3 eV on Cu)", "starting_structure": "a calculated one from the Alexandria database"}, "values": {"neel_temperature_K": 8.9, "mean_field_temperature_K": 16, "curie_weiss_temperature_K": -13, "model_keeps_the_order": true, "magnon_bandwidth_meV": 8.7, "fastest_magnon_speed_km_per_s": 7.1, "slowest_magnon_speed_km_per_s": 1.6, "mean_spins_with_what_they_induce_μB": {"Cu": 1.0}, "chief_couplings": [{"pair": "Cu–Cu", "distance_Å": 4.49, "neighbours": 2, "spins": "opposed", "J_meV": -0.01}, {"pair": "Cu–Cu", "distance_Å": 4.93, "neighbours": 2, "spins": "parallel", "J_meV": 0.11}, {"pair": "Cu–Cu", "distance_Å": 5.04, "neighbours": 2, "spins": "opposed", "J_meV": -0.18}, {"pair": "Cu–Cu", "distance_Å": 5.04, "neighbours": 2, "spins": "opposed", "J_meV": -0.06}, {"pair": "Cu–Cu", "distance_Å": 6.66, "neighbours": 2, "spins": "opposed", "J_meV": -1.6}, {"pair": "Cu–Cu", "distance_Å": 6.75, "neighbours": 4, "spins": "parallel", "J_meV": 0.03}, {"pair": "Cu–Cu", "distance_Å": 6.75, "neighbours": 4, "spins": "parallel", "J_meV": 0.01}]}, "ground_state": {"method": "r²SCAN+U", "program": "dft", "energy_above_hull_meV_per_atom": 58, "magnetic_order": "antiferromagnetic"}, "notes_on_the_results": {"notes": ["They are fitted to E = −Σ J e·e over pairs of unit vectors, so a positive J favours parallel spins. There are 7 couplings, out to 6.8 Å, which take in those of longer bonds. The fit has no separate term for one bond within that reach, at 6.69 Å, so its coupling is either missing or taken in by others. The fit misses the energies by 0.01 meV per spin, where those energies span 3.7 meV per spin.", "All of one atom's couplings add up to: Cu +4.06 meV. In such a sum each counts as positive where it favours this order. In the model, parallel spins lie 3.7 meV per spin above this order, with the structure held.", "In the model this order is stable against every small turn, so no spiral, canting or other order lies lower.", "The remaining notes are on the crystal's structure and ground state.", "The crystal's relaxation began in space group P-31c with 18 atoms in the primitive cell, and didn't keep that symmetry."]}, "run_times": {"this_property": ["r²SCAN+U single point, 15 runs (spin-polarised): from 14 s (36 atoms, 24 k-points) to 44 s (72 atoms, 20 k-points) on 16 vCPUs (AMD EPYC), summing to 7.3 min.", "UppASD, classical Heisenberg Monte Carlo temperature scan with the model's ground state and spin waves (4 spins and 36 couplings per cell, supercells of some thousands of spins): 14 s on 16 vCPUs (Intel Xeon).", "Together these used 2.0 vCPU-hours."]}}